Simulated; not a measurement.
{"material": "monolayer ZrSe₃ on Zn(0001)", "family": "contacts to monolayer semiconductors", "design": {"channel": "ZrSe3", "contact": "Zn", "face": null}, "system": "monolayer ZrSe₃ on Zn(0001)", "channel": "ZrSe₃", "contact": "Zn", "contact_structure": "hcp", "contact_face": "(0001)", "method": "One unstrained sheet on a slab of the contact, relaxed in r²SCAN+rVV10 by our DFT code, with 0.1 eV of Gaussian smearing, from a structure that the learned potential PET-MAD had chosen and relaxed. The free sheet's HSE06 band edges, with spin–orbit shifts from r²SCAN in VASP, are placed by the electrostatic potential at the sheet's innermost atoms. The values are the cells' weighted mean.", "check_against_measurements": {"summary": "Against published spectra of 18 monolayers on clean conductors (such as those of Bruix et al.), hole barriers were 0.20 eV off (root mean square, and 0.64 at worst), and the change from one channel to another 0.13 eV off, while three monolayer transistors' electron barriers (Xing et al. and Liu et al.) were 0.16 to 0.63 eV under the calculated ones. The change from one contact to another is much less sure: in those spectra it was 0.23 eV off, no better than predicting no change (0.20), and in devices, mostly of thicker flakes that were calculated as one sheet, it was 0.34 eV off against 0.42, a gain that rests on one laboratory's series, with only 5 of 14 large calculated changes measured at half their size or more. One more measured contact gave no result, as its relaxation didn't settle. A later comparison, with one spectrum each of MoSSe, WSSe, PtTe₂, phosphorene, arsenene and PbI₂ (such as that of Sakano et al.), was worse: their hole barriers were 0.38 eV off (0.73 for phosphorene), and a change of channel 0.41 eV, against 0.73 for predicting none. Beyond those, only the dichalcogenides of Mo and W, PtSe₂, InSe and GaSe were compared. The other properties, the metallic compounds and most of the other contacts weren't.", "properties": {"electron barrier": {"bar": "missed, with an error of 0.23 eV in a change of contact in spectra, against 0.20 for predicting no change, though it met the bar in devices and, over all the spectra, for a change of channel", "least_change_taken_as_resolved": "0.45 eV"}, "hole barrier": {"bar": "missed, with an error of 0.23 eV in a change of contact in spectra, against 0.20 for predicting no change, though it met the bar in devices and, over all the spectra, for a change of channel", "least_change_taken_as_resolved": "0.45 eV"}}, "failed": {"a barrier's change between two contacts, against spectra": "an error in a change of 0.23 eV, against a bar of 0.40 and 0.20 for predicting no change, though it beat that against devices"}}, "limits": "This is an ideal, clean and static contact to an undoped sheet, unlike a metal that is evaporated straight onto one. The free sheet's edges are moved rigidly, which leaves out the contact's screening of the gap and the mixing of their states. Barriers read from transistors can be far lower. Only pure Fe, Co and Ni have spin, and no charge density wave is looked for, though a contact's free top layer can relax into one. The sheet can shift one thin slab's work function by up to about 0.3 eV.", "caution": "Some of these results are doubtful; see the notes after them.", "definitions": "The electron barrier is the sheet's conduction edge less the Fermi level, and the hole barrier the Fermi level less its valence edge. The spacing is between the two facing planes of atoms. The work of separation parts the two without letting either relax.", "free_sheet": {"structure": "ZrSe₃ type", "lattice_A": [3.761, 5.448], "ionisation_energy_eV": 5.752, "electron_affinity_eV": 4.528}, "values": {"electron_barrier_eV": 0.584, "hole_barrier_eV": 0.64, "work_function_of_slab_underside_eV": 4.305, "vacuum_level_change_on_adding_sheet_eV": 0.872, "rigid_work_of_separation_J_per_m2": 0.992, "spacing_between_outer_planes_A": 2.879}, "cells": [{"contact_thickness": "4 planes", "contact_strains": [0.019, -0.0273], "area_A2": 122.95, "weight": 0.5, "values": {"electron_barrier_eV": 0.587, "hole_barrier_eV": 0.637, "work_function_of_slab_underside_eV": 4.34, "vacuum_level_change_on_adding_sheet_eV": 0.837, "rigid_work_of_separation_J_per_m2": 0.939, "spacing_between_outer_planes_A": 2.899}, "largest_force_eV_per_A": 0.029, "structure_from_learned_potential": {"cell_A": [[-11.283, 0.0, 0.0], [-3.761, -10.897, 0.0], [0.0, 0.0, 30.654]], "symbols": ["Zr", "Zr", "Se", "Se", "Se", "Se", "Se", "Se", "Zr", "Zr", "Se", "Se", "Se", "Se", "Se", "Se", "Zr", "Zr", "Se", "Se", "Se", "Se", "Se", "Se", "Zr", "Zr", "Se", "Se", "Se", "Se", "Se", "Se", "Zr", "Zr", "Se", "Se", "Se", "Se", "Se", "Se", "Zr", "Zr", "Se", "Se", "Se", "Se", "Se", "Se", "Zn", "Zn", "Zn", "Zn", "Zn", "Zn", "Zn", "Zn", "Zn", "Zn", "Zn", "Zn", "Zn", "Zn", "Zn", "Zn", "Zn", "Zn", "Zn", "Zn", "Zn", "Zn", "Zn", "Zn", "Zn", "Zn", "Zn", "Zn", "Zn", "Zn", "Zn", "Zn", "Zn", "Zn", "Zn", "Zn", "Zn", "Zn", "Zn", "Zn", "Zn", "Zn", "Zn", "Zn", "Zn", "Zn", "Zn", "Zn", "Zn", "Zn", "Zn", "Zn", "Zn", "Zn", "Zn", "Zn", "Zn", "Zn", "Zn", "Zn", "Zn", "Zn", "Zn", "Zn", "Zn", "Zn", "Zn", "Zn", "Zn", "Zn", "Zn", "Zn", "Zn", "Zn", "Zn", "Zn", "Zn", "Zn", "Zn", "Zn", "Zn", "Zn", "Zn", "Zn"], "positions_A": [[-19.955, -7.628, 21.991], [-18.045, -4.862, 18.979], [-19.942, -6.18, 17.435], [-18.088, -6.463, 23.649], [-19.981, -3.619, 17.438], [-18.084, -3.371, 23.61], [-19.959, -4.907, 20.95], [-18.084, -2.172, 20.024], [-16.202, -7.631, 22.013], [-14.32, -4.908, 18.977], [-16.182, -6.216, 17.436], [-14.318, -6.468, 23.653], [-16.179, -3.434, 17.436], [-14.327, -3.366, 23.632], [-16.192, -4.89, 20.975], [-14.302, -2.178, 20.037], [-16.198, -2.18, 22.002], [-14.319, 0.536, 19.004], [-16.178, -0.876, 17.448], [-14.325, -1.015, 23.654], [-16.178, 1.915, 17.473], [-14.327, 2.082, 23.621], [-16.219, 0.541, 20.962], [-14.3, 3.279, 20.023], [-12.444, -7.638, 22.003], [-10.595, -4.944, 18.984], [-12.454, -6.367, 17.425], [-10.557, -6.464, 23.632], [-12.458, -3.616, 17.426], [-10.555, -3.372, 23.63], [-12.449, -4.925, 20.977], [-10.581, -2.193, 20.025], [-12.44, -2.188, 22.016], [-10.56, 0.545, 19.004], [-12.436, -0.696, 17.387], [-10.555, -1.022, 23.645], [-12.439, 1.765, 17.386], [-10.558, 2.078, 23.633], [-12.438, 0.54, 20.987], [-10.577, 3.263, 20.037], [-8.687, -2.19, 21.993], [-6.802, 0.545, 18.942], [-8.7, -0.842, 17.471], [-6.807, -1.022, 23.639], [-8.702, 1.972, 17.452], [-6.792, 2.084, 23.618], [-8.661, 0.54, 20.964], [-6.798, 3.261, 20.024], [0.066, 0.06, 14.316], [-4.53, -0.53, 14.835], [-2.187, -1.55, 14.362], [-8.914, -0.965, 14.885], [-6.645, -2.046, 14.236], [-4.326, -3.143, 14.709], [-1.915, -4.082, 14.905], [-11.044, -2.524, 14.28], [-8.758, -3.59, 14.766], [-6.465, -4.664, 14.214], [-4.184, -5.726, 14.939], [-10.898, -5.12, 14.221], [-8.611, -6.202, 14.771], [-6.321, -7.269, 14.282], [-3.906, -8.255, 14.375], [-13.063, -6.65, 14.649], [-10.722, -7.73, 14.236], [-8.458, -8.827, 14.879], [-6.143, -9.858, 14.327], [-12.843, -9.263, 14.852], [-10.566, -10.335, 14.204], [-10.447, -1.211, 11.893], [-3.642, -1.73, 11.893], [-1.313, -2.767, 11.893], [-8.119, -2.248, 11.893], [-5.791, -3.286, 11.893], [-3.463, -4.324, 11.893], [-12.418, -5.362, 11.893], [-10.268, -3.805, 11.893], [-7.94, -4.843, 11.893], [-5.612, -5.881, 11.893], [-3.284, -6.918, 11.893], [-10.089, -6.4, 11.893], [-7.761, -7.437, 11.893], [-5.433, -8.475, 11.893], [-14.388, -9.513, 11.893], [-12.238, -7.956, 11.893], [-9.91, -8.994, 11.893], [-7.582, -10.032, 11.893], [-1.492, -0.173, 11.893], [-12.059, -10.551, 11.893], [-5.97, -0.692, 11.893], [0.0, 0.0, 9.458], [-4.478, -0.519, 9.458], [-2.149, -1.557, 9.458], [-8.955, -1.038, 9.458], [-6.627, -2.076, 9.458], [-4.298, -3.113, 9.458], [-1.97, -4.151, 9.458], [-11.104, -2.594, 9.458], [-8.776, -3.632, 9.458], [-6.448, -4.67, 9.458], [-4.119, -5.708, 9.458], [-10.925, -5.189, 9.458], [-8.597, -6.227, 9.458], [-6.268, -7.264, 9.458], [-3.94, -8.302, 9.458], [-13.074, -6.746, 9.458], [-10.746, -7.783, 9.458], [-8.418, -8.821, 9.458], [-6.089, -9.859, 9.458], [-12.895, -9.34, 9.458], [-10.567, -10.378, 9.458], [-10.447, -1.211, 7.0], [-3.642, -1.73, 7.0], [-1.313, -2.767, 7.0], [-8.119, -2.248, 7.0], [-5.791, -3.286, 7.0], [-3.463, -4.324, 7.0], [-12.418, -5.362, 7.0], [-10.268, -3.805, 7.0], [-7.94, -4.843, 7.0], [-5.612, -5.881, 7.0], [-3.284, -6.918, 7.0], [-10.089, -6.4, 7.0], [-7.761, -7.437, 7.0], [-5.433, -8.475, 7.0], [-14.388, -9.513, 7.0], [-12.238, -7.956, 7.0], [-9.91, -8.994, 7.0], [-7.582, -10.032, 7.0], [-1.492, -0.173, 7.0], [-12.059, -10.551, 7.0], [-5.97, -0.692, 7.0]]}, "structure_after_dft": {"cell_A": [[-11.283, 0.0, 0.0], [-3.761, -10.897, 0.0], [0.0, 0.0, 30.654]], "symbols": ["Zr", "Zr", "Se", "Se", "Se", "Se", "Se", "Se", "Zr", "Zr", "Se", "Se", "Se", "Se", "Se", "Se", "Zr", "Zr", "Se", "Se", "Se", "Se", "Se", "Se", "Zr", "Zr", "Se", "Se", "Se", "Se", "Se", "Se", "Zr", "Zr", "Se", "Se", "Se", "Se", "Se", "Se", "Zr", "Zr", "Se", "Se", "Se", "Se", "Se", "Se", "Zn", "Zn", "Zn", "Zn", "Zn", "Zn", "Zn", "Zn", "Zn", "Zn", "Zn", "Zn", "Zn", "Zn", "Zn", "Zn", "Zn", "Zn", "Zn", "Zn", "Zn", "Zn", "Zn", "Zn", "Zn", "Zn", "Zn", "Zn", "Zn", "Zn", "Zn", "Zn", "Zn", "Zn", "Zn", "Zn", "Zn", "Zn", "Zn", "Zn", "Zn", "Zn", "Zn", "Zn", "Zn", "Zn", "Zn", "Zn", "Zn", "Zn", "Zn", "Zn", "Zn", "Zn", "Zn", "Zn", "Zn", "Zn", "Zn", "Zn", "Zn", "Zn", "Zn", "Zn", "Zn", "Zn", "Zn", "Zn", "Zn", "Zn", "Zn", "Zn", "Zn", "Zn", "Zn", "Zn", "Zn", "Zn", "Zn", "Zn", "Zn", "Zn", "Zn", "Zn"], "positions_A": [[-19.95, -7.623, 21.9], [-18.05, -4.877, 18.908], [-19.942, -6.244, 17.398], [-18.08, -6.446, 23.542], [-19.965, -3.554, 17.396], [-18.076, -3.353, 23.53], [-19.954, -4.902, 20.891], [-18.068, -2.171, 19.94], [-16.191, -7.623, 21.922], [-14.31, -4.904, 18.923], [-16.169, -6.194, 17.355], [-14.308, -6.45, 23.547], [-16.17, -3.507, 17.387], [-14.319, -3.352, 23.55], [-16.192, -4.891, 20.918], [-14.298, -2.173, 19.948], [-16.188, -2.172, 21.911], [-14.289, 0.56, 18.925], [-16.172, -0.788, 17.396], [-14.315, -1.0, 23.55], [-16.181, 1.925, 17.401], [-14.318, 2.099, 23.539], [-16.195, 0.555, 20.903], [-14.292, 3.284, 19.94], [-12.438, -7.633, 21.912], [-10.576, -4.925, 18.908], [-12.45, -6.284, 17.378], [-10.55, -6.452, 23.529], [-12.454, -3.624, 17.347], [-10.546, -3.358, 23.545], [-12.432, -4.914, 20.92], [-10.574, -2.191, 19.939], [-12.434, -2.182, 21.923], [-10.573, 0.532, 18.92], [-12.439, -0.747, 17.353], [-10.546, -1.006, 23.539], [-12.426, 1.84, 17.353], [-10.551, 2.094, 23.553], [-12.43, 0.546, 20.933], [-10.563, 3.264, 19.947], [-8.677, -2.183, 21.9], [-6.794, 0.546, 18.905], [-8.683, -0.837, 17.394], [-6.797, -1.002, 23.532], [-8.692, 1.882, 17.387], [-6.785, 2.094, 23.534], [-8.672, 0.537, 20.904], [-6.799, 3.264, 19.94], [0.05, 0.026, 14.313], [-4.504, -0.553, 14.752], [-2.164, -1.548, 14.357], [-8.914, -0.99, 14.731], [-6.631, -2.071, 14.24], [-4.321, -3.157, 14.653], [-1.932, -4.108, 14.644], [-11.045, -2.554, 14.268], [-8.75, -3.611, 14.742], [-6.467, -4.68, 14.231], [-4.145, -5.742, 14.689], [-10.876, -5.149, 14.231], [-8.591, -6.221, 14.746], [-6.303, -7.282, 14.27], [-3.91, -8.3, 14.367], [-13.042, -6.686, 14.564], [-10.709, -7.753, 14.242], [-8.43, -8.844, 14.751], [-6.116, -9.868, 14.322], [-12.844, -9.283, 14.74], [-10.552, -10.359, 14.218], [-10.447, -1.211, 11.927], [-3.642, -1.73, 11.927], [-1.313, -2.767, 11.927], [-8.119, -2.248, 11.927], [-5.791, -3.286, 11.927], [-3.463, -4.324, 11.927], [-12.418, -5.362, 11.927], [-10.268, -3.805, 11.927], [-7.94, -4.843, 11.927], [-5.612, -5.881, 11.927], [-3.284, -6.918, 11.927], [-10.089, -6.4, 11.927], [-7.761, -7.437, 11.927], [-5.433, -8.475, 11.927], [-14.388, -9.513, 11.927], [-12.238, -7.956, 11.927], [-9.91, -8.994, 11.927], [-7.582, -10.032, 11.927], [-1.492, -0.173, 11.927], [-12.059, -10.551, 11.927], [-5.97, -0.692, 11.927], [0.0, 0.0, 9.547], [-4.478, -0.519, 9.547], [-2.149, -1.557, 9.547], [-8.955, -1.038, 9.547], [-6.627, -2.076, 9.547], [-4.298, -3.113, 9.547], [-1.97, -4.151, 9.547], [-11.104, -2.594, 9.547], [-8.776, -3.632, 9.547], [-6.448, -4.67, 9.547], [-4.119, -5.708, 9.547], [-10.925, -5.189, 9.547], [-8.597, -6.227, 9.547], [-6.268, -7.264, 9.547], [-3.94, -8.302, 9.547], [-13.074, -6.746, 9.547], [-10.746, -7.783, 9.547], [-8.418, -8.821, 9.547], [-6.089, -9.859, 9.547], [-12.895, -9.34, 9.547], [-10.567, -10.378, 9.547], [-10.447, -1.211, 7.118], [-3.642, -1.73, 7.118], [-1.313, -2.767, 7.118], [-8.119, -2.248, 7.118], [-5.791, -3.286, 7.118], [-3.463, -4.324, 7.118], [-12.418, -5.362, 7.118], [-10.268, -3.805, 7.118], [-7.94, -4.843, 7.118], [-5.612, -5.881, 7.118], [-3.284, -6.918, 7.118], [-10.089, -6.4, 7.118], [-7.761, -7.437, 7.118], [-5.433, -8.475, 7.118], [-14.388, -9.513, 7.118], [-12.238, -7.956, 7.118], [-9.91, -8.994, 7.118], [-7.582, -10.032, 7.118], [-1.492, -0.173, 7.118], [-12.059, -10.551, 7.118], [-5.97, -0.692, 7.118]]}}, {"contact_thickness": "5 planes", "contact_strains": [0.019, -0.0273], "area_A2": 122.95, "weight": 0.5, "values": {"electron_barrier_eV": 0.581, "hole_barrier_eV": 0.643, "work_function_of_slab_underside_eV": 4.269, "vacuum_level_change_on_adding_sheet_eV": 0.907, "rigid_work_of_separation_J_per_m2": 1.045, "spacing_between_outer_planes_A": 2.858}, "largest_force_eV_per_A": 0.029, "structure_from_learned_potential": {"cell_A": [[-11.283, 0.0, 0.0], [-3.761, -10.897, 0.0], [0.0, 0.0, 33.074]], "symbols": ["Zr", "Zr", "Se", "Se", "Se", "Se", "Se", "Se", "Zr", "Zr", "Se", "Se", "Se", "Se", "Se", "Se", "Zr", "Zr", "Se", "Se", "Se", "Se", "Se", "Se", "Zr", "Zr", "Se", "Se", "Se", "Se", "Se", "Se", "Zr", "Zr", "Se", "Se", "Se", "Se", "Se", "Se", "Zr", "Zr", "Se", "Se", "Se", "Se", "Se", "Se", "Zn", "Zn", "Zn", "Zn", "Zn", "Zn", "Zn", "Zn", "Zn", "Zn", "Zn", "Zn", "Zn", "Zn", "Zn", "Zn", "Zn", "Zn", "Zn", "Zn", "Zn", "Zn", "Zn", "Zn", "Zn", "Zn", "Zn", "Zn", "Zn", "Zn", "Zn", "Zn", "Zn", "Zn", "Zn", "Zn", "Zn", "Zn", "Zn", "Zn", "Zn", "Zn", "Zn", "Zn", "Zn", "Zn", "Zn", "Zn", "Zn", "Zn", "Zn", "Zn", "Zn", "Zn", "Zn", "Zn", "Zn", "Zn", "Zn", "Zn", "Zn", "Zn", "Zn", "Zn", "Zn", "Zn", "Zn", "Zn", "Zn", "Zn", "Zn", "Zn", "Zn", "Zn", "Zn", "Zn", "Zn", "Zn", "Zn", "Zn", "Zn", "Zn", "Zn", "Zn", "Zn", "Zn", "Zn", "Zn", "Zn", "Zn", "Zn", "Zn", "Zn", "Zn", "Zn", "Zn", "Zn", "Zn", "Zn", "Zn", "Zn", "Zn", "Zn", "Zn", "Zn"], "positions_A": [[-12.256, -4.772, 24.434], [-10.375, -2.042, 21.422], [-12.252, -3.283, 19.803], [-10.371, -3.607, 26.066], [-12.252, -0.818, 19.8], [-10.373, -0.508, 26.05], [-12.253, -2.045, 23.405], [-10.392, 0.678, 22.455], [-8.502, -4.774, 24.412], [-6.619, -2.042, 21.365], [-8.515, -3.432, 19.89], [-6.62, -3.607, 26.058], [-8.517, -0.616, 19.872], [-6.608, -0.5, 26.036], [-8.478, -2.046, 23.384], [-6.614, 0.675, 22.445], [-8.499, 0.676, 24.422], [-6.65, 3.366, 21.404], [-8.508, 1.945, 19.841], [-6.613, 1.849, 26.052], [-8.51, 4.691, 19.84], [-6.608, 4.939, 26.048], [-8.505, 3.387, 23.395], [-6.636, 6.118, 22.444], [-4.729, -4.764, 24.42], [-2.85, -2.047, 21.424], [-4.711, -3.456, 19.867], [-2.857, -3.6, 26.074], [-4.712, -0.67, 19.894], [-2.859, -0.502, 26.039], [-4.75, -2.043, 23.381], [-2.832, 0.694, 22.443], [-4.726, 0.685, 24.412], [-2.816, 3.447, 21.397], [-4.715, 2.127, 19.855], [-2.857, 1.848, 26.071], [-4.753, 4.691, 19.857], [-2.856, 4.94, 26.027], [-4.729, 3.404, 23.369], [-2.855, 6.139, 22.444], [-0.972, 0.682, 24.432], [0.909, 3.404, 21.394], [-0.953, 2.095, 19.851], [0.911, 1.844, 26.074], [-0.951, 4.882, 19.855], [0.902, 4.946, 26.05], [-0.962, 3.422, 23.392], [0.929, 6.135, 22.455], [0.033, 0.045, 16.823], [-4.514, -0.524, 17.301], [-2.198, -1.551, 16.753], [-8.901, -0.957, 17.278], [-6.626, -2.03, 16.635], [-4.349, -3.121, 17.254], [-2.007, -4.138, 16.797], [-11.038, -2.535, 16.745], [-8.734, -3.556, 17.306], [-6.464, -4.638, 16.667], [-4.15, -5.734, 17.157], [-10.866, -5.117, 16.718], [-8.577, -6.181, 17.188], [-6.284, -7.256, 16.644], [-4.001, -8.316, 17.35], [-13.022, -6.672, 17.312], [-10.717, -7.713, 16.653], [-8.43, -8.795, 17.197], [-6.139, -9.86, 16.716], [-12.882, -9.242, 17.074], [-10.541, -10.322, 16.668], [-10.447, -1.211, 14.319], [-3.642, -1.73, 14.319], [-1.313, -2.767, 14.319], [-8.119, -2.248, 14.319], [-5.791, -3.286, 14.319], [-3.463, -4.324, 14.319], [-12.418, -5.362, 14.319], [-10.268, -3.805, 14.319], [-7.94, -4.843, 14.319], [-5.612, -5.881, 14.319], [-3.284, -6.918, 14.319], [-10.089, -6.4, 14.319], [-7.761, -7.437, 14.319], [-5.433, -8.475, 14.319], [-14.388, -9.513, 14.319], [-12.238, -7.956, 14.319], [-9.91, -8.994, 14.319], [-7.582, -10.032, 14.319], [-1.492, -0.173, 14.319], [-12.059, -10.551, 14.319], [-5.97, -0.692, 14.319], [0.0, 0.0, 11.878], [-4.478, -0.519, 11.878], [-2.149, -1.557, 11.878], [-8.955, -1.038, 11.878], [-6.627, -2.076, 11.878], [-4.298, -3.113, 11.878], [-1.97, -4.151, 11.878], [-11.104, -2.594, 11.878], [-8.776, -3.632, 11.878], [-6.448, -4.67, 11.878], [-4.119, -5.708, 11.878], [-10.925, -5.189, 11.878], [-8.597, -6.227, 11.878], [-6.268, -7.264, 11.878], [-3.94, -8.302, 11.878], [-13.074, -6.746, 11.878], [-10.746, -7.783, 11.878], [-8.418, -8.821, 11.878], [-6.089, -9.859, 11.878], [-12.895, -9.34, 11.878], [-10.567, -10.378, 11.878], [-10.447, -1.211, 9.464], [-3.642, -1.73, 9.464], [-1.313, -2.767, 9.464], [-8.119, -2.248, 9.464], [-5.791, -3.286, 9.464], [-3.463, -4.324, 9.464], [-12.418, -5.362, 9.464], [-10.268, -3.805, 9.464], [-7.94, -4.843, 9.464], [-5.612, -5.881, 9.464], [-3.284, -6.918, 9.464], [-10.089, -6.4, 9.464], [-7.761, -7.437, 9.464], [-5.433, -8.475, 9.464], [-14.388, -9.513, 9.464], [-12.238, -7.956, 9.464], [-9.91, -8.994, 9.464], [-7.582, -10.032, 9.464], [-1.492, -0.173, 9.464], [-12.059, -10.551, 9.464], [-5.97, -0.692, 9.464], [0.0, 0.0, 7.0], [-4.478, -0.519, 7.0], [-2.149, -1.557, 7.0], [-8.955, -1.038, 7.0], [-6.627, -2.076, 7.0], [-4.298, -3.113, 7.0], [-1.97, -4.151, 7.0], [-11.104, -2.594, 7.0], [-8.776, -3.632, 7.0], [-6.448, -4.67, 7.0], [-4.119, -5.708, 7.0], [-10.925, -5.189, 7.0], [-8.597, -6.227, 7.0], [-6.268, -7.264, 7.0], [-3.94, -8.302, 7.0], [-13.074, -6.746, 7.0], [-10.746, -7.783, 7.0], [-8.418, -8.821, 7.0], [-6.089, -9.859, 7.0], [-12.895, -9.34, 7.0], [-10.567, -10.378, 7.0]]}, "structure_after_dft": {"cell_A": [[-11.283, 0.0, 0.0], [-3.761, -10.897, 0.0], [0.0, 0.0, 33.074]], "symbols": ["Zr", "Zr", "Se", "Se", "Se", "Se", "Se", "Se", "Zr", "Zr", "Se", "Se", "Se", "Se", "Se", "Se", "Zr", "Zr", "Se", "Se", "Se", "Se", "Se", "Se", "Zr", "Zr", "Se", "Se", "Se", "Se", "Se", "Se", "Zr", "Zr", "Se", "Se", "Se", "Se", "Se", "Se", "Zr", "Zr", "Se", "Se", "Se", "Se", "Se", "Se", "Zn", "Zn", "Zn", "Zn", "Zn", "Zn", "Zn", "Zn", "Zn", "Zn", "Zn", "Zn", "Zn", "Zn", "Zn", "Zn", "Zn", "Zn", "Zn", "Zn", "Zn", "Zn", "Zn", "Zn", "Zn", "Zn", "Zn", "Zn", "Zn", "Zn", "Zn", "Zn", "Zn", "Zn", "Zn", "Zn", "Zn", "Zn", "Zn", "Zn", "Zn", "Zn", "Zn", "Zn", "Zn", "Zn", "Zn", "Zn", "Zn", "Zn", "Zn", "Zn", "Zn", "Zn", "Zn", "Zn", "Zn", "Zn", "Zn", "Zn", "Zn", "Zn", "Zn", "Zn", "Zn", "Zn", "Zn", "Zn", "Zn", "Zn", "Zn", "Zn", "Zn", "Zn", "Zn", "Zn", "Zn", "Zn", "Zn", "Zn", "Zn", "Zn", "Zn", "Zn", "Zn", "Zn", "Zn", "Zn", "Zn", "Zn", "Zn", "Zn", "Zn", "Zn", "Zn", "Zn", "Zn", "Zn", "Zn", "Zn", "Zn", "Zn", "Zn", "Zn", "Zn"], "positions_A": [[-12.257, -4.771, 24.274], [-10.389, -2.048, 21.282], [-12.261, -3.306, 19.708], [-10.37, -3.596, 25.889], [-12.255, -0.78, 19.707], [-10.377, -0.496, 25.903], [-12.254, -2.042, 23.289], [-10.391, 0.673, 22.306], [-8.504, -4.773, 24.249], [-6.622, -2.046, 21.245], [-8.511, -3.432, 19.767], [-6.624, -3.593, 25.883], [-8.518, -0.656, 19.758], [-6.607, -0.493, 25.885], [-8.49, -2.049, 23.259], [-6.62, 0.672, 22.294], [-8.502, 0.674, 24.265], [-6.655, 3.364, 21.265], [-8.512, 1.946, 19.744], [-6.612, 1.859, 25.876], [-8.518, 4.696, 19.716], [-6.61, 4.948, 25.896], [-8.507, 3.387, 23.272], [-6.639, 6.113, 22.292], [-4.729, -4.759, 24.264], [-2.839, -2.04, 21.29], [-4.714, -3.425, 19.768], [-2.855, -3.587, 25.9], [-4.722, -0.67, 19.775], [-2.86, -0.489, 25.888], [-4.745, -2.039, 23.258], [-2.833, 0.696, 22.293], [-4.728, 0.686, 24.249], [-2.817, 3.444, 21.264], [-4.716, 2.113, 19.746], [-2.86, 1.863, 25.894], [-4.754, 4.701, 19.742], [-2.857, 4.952, 25.875], [-4.735, 3.404, 23.238], [-2.853, 6.136, 22.295], [-0.973, 0.686, 24.273], [0.91, 3.401, 21.258], [-0.951, 2.092, 19.73], [0.911, 1.856, 25.899], [-0.953, 4.876, 19.759], [0.902, 4.957, 25.9], [-0.962, 3.422, 23.269], [0.925, 6.134, 22.307], [0.008, 0.005, 16.755], [-4.505, -0.551, 17.178], [-2.188, -1.571, 16.706], [-8.92, -0.971, 17.141], [-6.627, -2.058, 16.627], [-4.337, -3.155, 17.146], [-1.998, -4.152, 16.736], [-11.073, -2.571, 16.698], [-8.748, -3.575, 17.164], [-6.462, -4.666, 16.636], [-4.158, -5.766, 17.088], [-10.886, -5.146, 16.665], [-8.583, -6.201, 17.087], [-6.289, -7.279, 16.625], [-3.994, -8.347, 17.192], [-13.039, -6.692, 17.156], [-10.724, -7.742, 16.627], [-8.426, -8.822, 17.094], [-6.134, -9.883, 16.668], [-12.883, -9.265, 16.966], [-10.549, -10.349, 16.638], [-10.447, -1.211, 14.322], [-3.642, -1.73, 14.322], [-1.313, -2.767, 14.322], [-8.119, -2.248, 14.322], [-5.791, -3.286, 14.322], [-3.463, -4.324, 14.322], [-12.418, -5.362, 14.322], [-10.268, -3.805, 14.322], [-7.94, -4.843, 14.322], [-5.612, -5.881, 14.322], [-3.284, -6.918, 14.322], [-10.089, -6.4, 14.322], [-7.761, -7.437, 14.322], [-5.433, -8.475, 14.322], [-14.388, -9.513, 14.322], [-12.238, -7.956, 14.322], [-9.91, -8.994, 14.322], [-7.582, -10.032, 14.322], [-1.492, -0.173, 14.322], [-12.059, -10.551, 14.322], [-5.97, -0.692, 14.322], [0.0, 0.0, 11.952], [-4.478, -0.519, 11.952], [-2.149, -1.557, 11.952], [-8.955, -1.038, 11.952], [-6.627, -2.076, 11.952], [-4.298, -3.113, 11.952], [-1.97, -4.151, 11.952], [-11.104, -2.594, 11.952], [-8.776, -3.632, 11.952], [-6.448, -4.67, 11.952], [-4.119, -5.708, 11.952], [-10.925, -5.189, 11.952], [-8.597, -6.227, 11.952], [-6.268, -7.264, 11.952], [-3.94, -8.302, 11.952], [-13.074, -6.746, 11.952], [-10.746, -7.783, 11.952], [-8.418, -8.821, 11.952], [-6.089, -9.859, 11.952], [-12.895, -9.34, 11.952], [-10.567, -10.378, 11.952], [-10.447, -1.211, 9.604], [-3.642, -1.73, 9.604], [-1.313, -2.767, 9.604], [-8.119, -2.248, 9.604], [-5.791, -3.286, 9.604], [-3.463, -4.324, 9.604], [-12.418, -5.362, 9.604], [-10.268, -3.805, 9.604], [-7.94, -4.843, 9.604], [-5.612, -5.881, 9.604], [-3.284, -6.918, 9.604], [-10.089, -6.4, 9.604], [-7.761, -7.437, 9.604], [-5.433, -8.475, 9.604], [-14.388, -9.513, 9.604], [-12.238, -7.956, 9.604], [-9.91, -8.994, 9.604], [-7.582, -10.032, 9.604], [-1.492, -0.173, 9.604], [-12.059, -10.551, 9.604], [-5.97, -0.692, 9.604], [0.0, 0.0, 7.183], [-4.478, -0.519, 7.183], [-2.149, -1.557, 7.183], [-8.955, -1.038, 7.183], [-6.627, -2.076, 7.183], [-4.298, -3.113, 7.183], [-1.97, -4.151, 7.183], [-11.104, -2.594, 7.183], [-8.776, -3.632, 7.183], [-6.448, -4.67, 7.183], [-4.119, -5.708, 7.183], [-10.925, -5.189, 7.183], [-8.597, -6.227, 7.183], [-6.268, -7.264, 7.183], [-3.94, -8.302, 7.183], [-13.074, -6.746, 7.183], [-10.746, -7.783, 7.183], [-8.418, -8.821, 7.183], [-6.089, -9.859, 7.183], [-12.895, -9.34, 7.183], [-10.567, -10.378, 7.183]]}}], "notes_on_the_results": {"notes": ["a bond in the sheet has changed by over 10%, so the barriers only say where the free sheet's edges would lie"]}, "run_times": ["starting structure from the learned potential PET-MAD, 2 runs (132 to 153 atoms): 97 to 102 s each on 16 vCPUs (AMD EPYC).", "r²SCAN+rVV10 relaxation in our DFT code, 2 runs (132 to 153 atoms): 831 to 1,109 s each on 60 vCPUs (AMD EPYC, Intel Xeon).", "r²SCAN+rVV10 single point in our DFT code, 2 runs (132 to 153 atoms): 330 to 339 s each on 60 vCPUs (AMD EPYC, Intel Xeon).", "r²SCAN+rVV10 single points on the whole and its two parts in our DFT code, 2 runs (132 to 153 atoms): 335 to 485 s each on 60 vCPUs (AMD EPYC, Intel Xeon)."]}